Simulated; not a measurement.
{"formula": "Zr2GeN", "space_group": "P6_3/mmc", "property": "optical response and colour of a metal", "method": {"name": "r²SCAN", "program": "dft", "known_error": "In our tests on 21 metals, its reflectance near 633 nm missed the measured one by 4 percentage points in the median, but by 19 to 28 in copper, TiN and AuAl₂, and in an earlier test by 38 in VN."}, "notes": ["The spectrum is that of independent particles, without local fields or spin–orbit coupling. The free electrons' damping isn't calculated, but taken as 0.1 eV. The transitions between bands are smeared by 0.1 eV, and their lifetimes, which would smooth peaks and dips, are left out.", "A reflectance is a flat surface's at normal incidence, and the colour is that of its mirror reflection in daylight. They and ε are means over polarisations. The film is free-standing and has that mean ε, and the sunlight is AM1.5G. The sphere is far smaller than the wavelength, and a value for a range is a mean over photon energy. The dip is the lowest clear local minimum from 390 to 750 nm, and its place is only rough.", "The lowest plasmon is taken as the first energy at which ε₁ rises through zero with an ε₂ under 2, or under 5 if that zero is sharp. The strongest peak of energy loss can lie far higher. Over 8 eV ε₁ often grazes zero, so the plasmon can be many eV wide, and another zero could have counted. Its energy hasn't been tested against measurement."], "structure": {"cell": {"a": 3.29, "c": 13.536}, "sites": [["Zr", "4f", "1/3", "2/3", 0.5929], ["Ge", "2c", "1/3", "2/3", 0.25], ["N", "2a", 0, 0, 0]], "relaxed_in": "r²SCAN", "starting_structure": "a calculated one from the Alexandria database"}, "values": {"unscreened_plasma_energy_of_free_electrons_eV": 5.74, "least_unscreened_plasma_energy_over_polarisations_eV": 3.9, "polarisation_of_plasmon_and_onset": "across c", "lowest_plasmon_eV": 9.18, "interband_onset_eV": null, "reflectance_percent": {"450 nm": 54, "550 nm": 53, "633 nm": 51, "650 nm": 52}, "permittivity_at_633_nm": {"ε1": 0.36, "ε2": 17}, "dip_in_reflectance": {"wavelength_nm": 630, "reflectance_percent": 51}, "interband_ε2": {"0.5 eV": 51, "0.75 eV": 36, "1 eV": 28, "1.25 eV": 25, "1.5 eV": 19, "2 eV": 16, "3 eV": 15, "5 eV": 5.7}, "colour_CIELAB": {"L*": 78, "a*": -1, "b*": -2, "C*": 2}, "sunlight_absorbed_by_an_opaque_piece_percent": 38, "daylight_through_a_10_nm_film_percent": 24, "width_of_hyperbolic_range_eV": 0.0, "absorption_of_a_small_sphere_in_water_um2_per_um3": {"400 to 700 nm": 15, "700 to 1350 nm": 5.8}, "mean_interband_ε2_from_800_to_2500_nm": 31}, "ground_state": {"method": "r²SCAN", "program": "dft", "energy_above_hull_meV_per_atom": 138, "magnetic_order": "none"}, "notes_on_the_results": {"notes": ["The free electrons' plasma energy is 5.74 eV (6.5 across c and 3.9 along c). The plasmon is given for light polarised across c, where the crystal conducts best. That polarisation's ε₁ first rises through zero at 5.08 eV, but with an ε₂ of 5.4 that is too damped to count as a plasmon. The lowest zero that is sharp, or has little loss, is the plasmon at 9.18 eV.", "Up to 8 eV, the mean ε₂ of the transitions between bands has local peaks of 19 at 2.4 eV and 9.7 at 7.2 eV. For light polarised across c, the ε₂ of the transitions between bands is already over 1 at 0.3 eV, the lowest energy that is looked at, so no onset is given. A clear window, in which it stays under 1 just above the plasmon, is looked for only where the plasmon lies under 5 eV.", "At 633 nm, by axis, ε is −3.3 + 17i across c and 7.7 + 15i along c. Depending on the polarisation, it reflects 55% across c and 44% along c, a contrast of 12 points by the unrounded values.", "Between 0.5 and 5 eV, a small sphere of it in water absorbs with its most prominent peak at 4.86 eV, where its cross-section for each volume is 70 μm² per μm³ and ε is −1.3 + 5.8i for the polarisation that absorbs most. The sphere's plasmon needs ε₁ near −3.5 and a small ε₂.", "From 1.53 eV to 2.94 eV, ε₁ is negative for one polarisation and positive for another, and that is the widest of several such stretches. But to count as hyperbolic it has to be larger in size than ε₂ in both, and no such range is 0.05 eV wide. Within that stretch it comes nearest at 1.79 eV, where ε is −6.5 + 17i across c and 5.5 + 14i along c."]}, "run_times": {"this_property": ["r²SCAN single point with independent-particle optics (8 atoms, 676 k-points, 59 empty bands): 22 min on 4 vCPUs (AMD EPYC)."]}}